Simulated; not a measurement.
{"formula": "AgGaI4", "space_group": "I-4", "property": "relaxed structure and formation energy", "method": {"name": "r²SCAN+rVV10", "program": "our DFT code"}, "notes": ["A learned potential took the relaxation's first steps, and DFT finished it. No distortion of lower symmetry was looked for, except any that an order of spins or orbitals brings, so the crystal may be unstable against one.", "The values with spin–orbit coupling rest on a further run, with no atom moved. All the others leave it out. In our tests on six compounds, our DFT code and VASP differed by 0.01 eV per atom on average in the coupling's effect on the formation energy.", "The hull is built from a list of measured and predicted phases of these elements, in the same method. Most of those were relaxed by a learned potential and then loosely by DFT, which in a few left the potential's cell as it was.", "In our tests the cohesive energies of 22 transition metals missed by 0.4 eV per atom on average, and a compound carries its elements' errors in proportion.", "The formation energy is relative to fcc Ag, α-Ga and solid I₂.", "Our list of phases has no other structure of this formula, so none was compared.", "r²SCAN+rVV10 puts Cu's and Ag's filled d levels too high, so such a compound's gap is typically 1 to 2 eV too narrow, and can close.", "With spin–orbit coupling a gap in r²SCAN+rVV10 is usually too narrow, so it needn't be nearer the real one than the gap without."], "structure": {"cell": {"a": 6.291, "c": 11.616}, "sites": [["Ag", "2a", 0, 0, 0], ["Ga", "2c", 0, 0.5, 0.25], ["I", "8g", 0.2198, 0.2409, 0.3727]], "relaxed_in": "r²SCAN+rVV10", "before_relaxation": {"source": "a calculated one, made by putting other elements into a structure from the Materials Project or the Crystallography Open Database and relaxing it with the learned potential PET-OMat", "space_group": "I-4", "cell": {"a": 6.702, "c": 11.892}, "sites": [["Ag", "2a", 0, 0, 0], ["Ga", "2c", 0, 0.5, 0.25], ["I", "8g", 0.2204, 0.267, 0.3734]]}}, "values": {"formation_energy_eV_per_atom": -0.478, "energy_above_hull_meV_per_atom": 0, "cohesive_energy_eV_per_atom": 2.48, "band_gap_eV": 2.64, "gap_is_direct": false, "least_direct_gap_eV": 2.69, "density_g_per_cm3": 4.95, "volume_Å3_per_atom": 38.31, "magnetic_order": "none", "formation_energy_with_spin_orbit_eV_per_atom": -0.465, "band_gap_with_spin_orbit_eV": 2.37, "least_direct_gap_with_spin_orbit_eV": 2.4, "dimensions_of_bonding": 3, "is_polar": false, "nearest_neighbours_Å": {"Ga–I": 2.57, "Ag–I": 2.82}, "neighbours": {"Ag": "4 I at 2.82 Å [AgI₄ tetrahedron, angles 106 to 117°]", "Ga": "4 I at 2.57 Å [GaI₄ tetrahedron]", "I": "1 Ga at 2.57 Å and 1 Ag at 2.82 Å (Ga–I–Ag 105°)"}, "lowest_mixture_of_other_formulas": [{"formula": "GaI3", "space_group": "P2_1/c", "share_of_atoms": 0.667, "formation_energy_eV_per_atom": -0.543, "structure_is_from": "the Materials Project"}, {"formula": "AgI", "space_group": "P6_3mc", "share_of_atoms": 0.333, "formation_energy_eV_per_atom": -0.269, "structure_is_from": "the Materials Project"}], "energy_above_that_mixture_meV_per_atom": -27}, "notes_on_the_results": {"notes": ["Through its 4 I, Ag shares corners with 4 Ga. Through its 4 I, Ga shares corners with 4 Ag.", "The relaxed crystal is itself among the listed phases, one built by analogy with a form of CuGaI₄.", "No moments survive from a start with parallel spins.", "The band gap is indirect, from Γ to the zone-boundary point k = (0.5, 0.5, 0). The least direct gap lies at Γ. Here k is in the reciprocal axes of the conventional cell."], "on_the_method": {"known_error": "On compounds with a large volume per atom in our tests, it missed measured formation enthalpies by 0.06 eV per atom and volumes by 1.7% on average. Its competing phases and elements may have used any of our builds. Put on one zero, their energies agreed within 0.13 meV per atom in nine of ten, but about one magnetic run in fifty ended in another state."}}, "run_times": {"relaxation_and_ground_state": ["Our DFT code, r²SCAN+rVV10 single point, 2 runs (6 atoms): 7 s (32 k-points) and 12 s (36 k-points, spin-polarised) on 4 vCPUs (AMD EPYC).", "Our DFT code, r²SCAN+rVV10 relaxation (6 atoms, 36 k-points, 6 steps): 18 s on 4 vCPUs (AMD EPYC).", "Our DFT code, r²SCAN+rVV10 relaxation (6 atoms, 200 k-points, 4 steps): 11 s on 16 vCPUs (AMD EPYC).", "Our DFT code, r²SCAN+rVV10 single point with band energies, 2 runs (6 atoms, 36 k-points): 10 s (bands at 32 k-points) and 11 s (bands at 62 k-points) on 4 vCPUs (AMD EPYC).", "Our DFT code, r²SCAN+rVV10+SOC single point with band energies (6 atoms, 32 k-points, bands at 7 k-points): 21 s on 4 vCPUs (AMD EPYC).", "Our DFT code, r²SCAN+rVV10+SOC single point with band energies (6 atoms, 32 k-points, with a search for the band edges over many further k-points): 15 s on 16 vCPUs (AMD EPYC).", "Together these used 12 vCPU-minutes."]}}